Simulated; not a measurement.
{"formula": "YFe2Co", "space_group": "R-3m", "property": "electric field gradients and quadrupole couplings", "method": {"name": "r²SCAN", "program": "dft", "known_error": "In our tests on 74 crystals, none a known magnet or with a U, 83 quadrupole couplings lay typically 10% from the measured ones, but small ones can be far off, and in four salts with nearly degenerate d orbitals Fe's Mössbauer splittings were mostly 1.6 to 3 times too large."}, "notes": ["The gradients are for atoms at rest. Vzz is the tensor's principal value of largest size. A coupling is the size of eQVzz/h, for the isotope's tabulated quadrupole moment Q (Stone, IAEA, INDC(NDS)-0833, 2021). A site's number counts its element's sites in the structure's order.", "The gradients are those of the magnetic state, whose order, uneven filling of the orbitals or slight distortion can give a site a gradient or an asymmetry that the structure's symmetry forbids. Where it makes a site's atoms differ, the largest is given. An NQR line leaves out the hyperfine field of that order, which would split it.", "The remaining notes are on the crystal's structure and ground state.", "r²SCAN puts the magnetic metals Cr, Fe and Co too low in energy beside many of their compounds, so one that has been made can seem unstable, most of all where that element is among its competing phases.", "r²SCAN can give a metal moments that are too large, or that the real one lacks, and can choose the wrong order."], "caution": "Some of these results are doubtful; see the notes after them.", "structure": {"cell": {"a": 5.156, "c": 24.219}, "sites": [["Y", "3a", 0, 0, 0], ["Y", "6c", 0, 0, 0.1421], ["Fe", "18h", 0.1657, 0.8343, 0.4141], ["Co", "3b", 0, 0, 0.5], ["Co", "6c", 0, 0, 0.3321]], "relaxed_in": "r²SCAN", "starting_structure": "a calculated one from the Open Quantum Materials Database"}, "values": {"sites": {"Y1": {"Vzz_1e21_V_per_m2": 6.14, "asymmetry": 0.0}, "Y2": {"Vzz_1e21_V_per_m2": -0.95, "asymmetry": 0.0}, "Fe": {"Vzz_1e21_V_per_m2": -5.46, "asymmetry": 0.3}, "Co1": {"Vzz_1e21_V_per_m2": -3.31, "asymmetry": 0.0, "Vzz_axis": "along c", "isotope": "59Co", "quadrupole_coupling_size_MHz": 33.6, "highest_NQR_line_MHz": 7.2}, "Co2": {"Vzz_1e21_V_per_m2": -8.56, "asymmetry": 0.0, "Vzz_axis": "along c", "isotope": "59Co", "quadrupole_coupling_size_MHz": 86.9, "highest_NQR_line_MHz": 18.6}}}, "ground_state": {"method": "r²SCAN", "program": "dft", "energy_above_hull_meV_per_atom": 56, "magnetic_order": "ferromagnetic"}, "notes_on_the_results": {"notes": ["By Löwdin's projections, Co1's d orbitals hold 7.80 electrons, and dxy + dx²−y² − (dxz + dyz)/2 − dz² is +0.06, with z along the axis of Vzz; Co2's d orbitals hold 7.77 electrons, and dxy + dx²−y² − (dxz + dyz)/2 − dz² is −0.10, with z along the axis of Vzz. These counts move charge from anions to cations, so they compare only between sites with like neighbours, and to about 0.03 electron. A positive imbalance makes Vzz more positive, but uneven p orbitals, which aren't counted, often outweigh it.", "At Y1, Y2 and Fe, a coarser mesh of k-points may change the gradient by up to a quarter, or by 0.04 × 10²¹ V/m² where it is small."]}, "run_times": {"this_property": ["r²SCAN single point with electric field gradients, 2 runs (12 atoms, spin-polarised): 38 s (500 k-points) and 77 s (1,323 k-points) on 16 vCPUs (Intel Xeon).", "r²SCAN single point (12 atoms, 500 k-points, spin-polarised): 56 s on 16 vCPUs (Intel Xeon).", "Together these used 46 vCPU-minutes."]}}